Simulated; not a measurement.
{"formula": "Co2MnO6", "space_group": "P-1", "property": "altermagnetism and spin splitting", "method": {"name": "r²SCAN+U+rVV10 (U = 2.3 eV on Co and 1.7 eV on Mn)", "program": "dft", "known_error": "Its classing of a given order agreed with a second analysis for all 137 antiferromagnets in our tests, so it is as sure as the calculated order and structure."}, "notes": ["These values belong to the calculated collinear order, which may well not be the real one, and another order would have others.", "In the calculated order, spins are parallel out to 2.78 Å, and opposed in all of the Co–Co pairs at 2.81 Å and in none of the Co–Mn pairs at 2.82 Å. The real crystal's pattern can be another.", "The remaining notes are on the crystal's structure and ground state.", "The crystal's structure is within 0.1 Å of space group C2/m.", "In our tests on oxides, the gap in r²SCAN with a U missed measured ones by 0.5 eV on average, and was about as often too wide as too narrow.", "r²SCAN+U+rVV10 can choose the wrong magnetic order, or give one to a crystal that really has none.", "With a U, an order of the d orbitals can distort a crystal far more than it really does."], "structure": {"cell": {"a": 2.832, "b": 5.481, "c": 6.119, "alpha": 79.43, "beta": 76.64, "gamma": 89.3}, "sites": [["Co", "2i", 0.3342, 0.6643, 0.3344], ["Mn", "1a", 0, 0, 0], ["O", "2i", 0.1601, 0.109, 0.6788], ["O", "2i", 0.1714, 0.5619, 0.6499], ["O", "2i", 0.4977, 0.7674, 0.0162]], "relaxed_in": "r²SCAN+U+rVV10 (U = 2.3 eV on Co and 1.7 eV on Mn)", "starting_structure": "a calculated one from the Alexandria database"}, "values": {"is_altermagnet": false, "largest_spin_moment_within_a_sphere_μB": 2.61}, "ground_state": {"method": "r²SCAN+U+rVV10", "program": "dft", "energy_above_hull_meV_per_atom": 164, "magnetic_order": "antiferromagnetic"}, "notes_on_the_results": {"notes": ["It isn't an altermagnet, since a translation takes one spin's atoms to the other's, which makes the two spins' bands the same at every k-point. None of the orders that were searched is one.", "The remaining notes are on the crystal's structure and ground state.", "The crystal's relaxation began in space group C2/m with 9 atoms in the primitive cell, and didn't keep that symmetry."]}}